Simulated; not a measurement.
{"subject": "Diffusion of Si along the Σ17 (410)[001] symmetric tilt boundary of Cu (fcc)", "series": ["Solutes and the host's own atoms diffusing along the Σ17 (410)[001] symmetric tilt boundary of Cu (fcc), in which the moving element changes", "Diffusion of Si along grain boundaries of Cu (fcc), in which the boundary changes", "Diffusion of Si along the Σ17 (410)[001] symmetric tilt boundary of metals, in which the host changes"], "method": "Plane-wave PAW r²SCAN, at a cutoff of 450 eV, with no spin–orbit coupling, zero-point energy, tunnelling or entropy. The periodic cell has 162 sites and one defect, 9.1 Å from its images. Its size is fixed, as are the atoms at its second boundary, 12.0 Å away. The perfect crystal's cell has 108 sites, and meshes that are about as dense. A learned potential proposed the defect's forms and the hops between them, some of several atoms at once, within about 4.5 Å of the boundary. An optimiser of ours then relaxed on r²SCAN's forces the forms that might be lowest, and the forms and saddles of the lowest routes, aiming at 0.03 eV/Å, on 4 k-points and with a Gaussian smearing of 0.25 eV. Those runs had no spin. It passed by those of the host's hops that the potential, corrected by the case's DFT results, put about 0.3 eV or more under their route's top. Hops in which atoms pass from site to site in a ring round the cell were left out. Each relaxed hop was traced from end to end, in steps that move no atom by more than about 1 Å, so a short one may have no points but its ends and its top. No frequencies were calculated. Each energy is a single point on 32 k-points, with a search for lower electronic states, extrapolated from a smearing of 0.15 eV. There the program solves a few k-points and interpolates to the rest, and the search's trials take a coarser mesh. The other methods are such single points on r²SCAN's deciding structures, on 32 k-points, scaled to their own volume of Cu: PBEsol (360 eV, lengths × 0.9964) and RPBE (360 eV, lengths × 1.0269). Lengths, charges and moments are r²SCAN's. A route is a chain of hops that carries Si on without end, at least partly along the named direction, and its migration barrier is its highest point over that defect's lowest form. A guest and its vacancy or extra atom travel together, within about half the cell's width, so routes on which they part are left out. Each activation energy counts from the lowest state in its own cell, so where the boundary binds the mover it can have a higher one than the crystal and still carry more. An activation energy adds the cost of forming that defect from the lowest state of Si in the same cell, with the host's atoms taken from or given to the perfect crystal.", "known_errors": "In random cases without a gap, a second search, twice as hard and on another potential, changed the easiest direction's value by 0.03 eV on average (2% of the mean value), and by over 0.1 eV in 4 of 32, and the other direction's by 0.02 eV on average (1% of the mean value), and by over 0.1 eV in 3 of 32. In tests, mostly of metals' grain boundaries, a new search in a cell of about twice the area changed the easiest direction's value by 0.15 eV on average (8% of the mean value), and by over 0.1 eV in 7 of 12, and the other direction's by 0.13 eV on average (6% of the mean value), and by over 0.1 eV in 3 of 11. One ordered boundary or interface at 0 K isn't a real one, which is more disordered and has many routes.", "lab_check": "This sort missed its lab check, of activation energies in metals. Differences between guests in one metal were off by 0.41 eV, or 148% of their measured size. Differences between metals' self-diffusion were off by 0.50 eV, or 54% of their measured size. Most guests' measurements are of the triple product, which includes segregation, and were compared with the route's top over the guest in the perfect crystal. The median of three of our higher-energy boundaries stood for a polycrystal. Each was taken in its easiest direction, though a real polycrystal needs the harder ones too.", "clean_boundary": {"method": "r²SCAN", "crystal": "fcc", "sigma": 17, "disorientation_deg": 28.07, "energy_J_m2": 0.984, "excess_volume_A": 0.25, "work_of_separation_J_m2": 2.79, "roomiest_hole_radius_A": 2.03, "roomiest_hole_radius_in_the_bulk_A": 1.79, "repeat_in_coincidence_cells": 1, "found_by": "A search of 1,750 trials on interatomic potentials, ranked by the learned PET-MAD, varied the grains' slide, the boundary's number of atoms and its repeat, at the crystal's composition. r²SCAN relaxed the lowest candidates, and this is the lowest of those that ended soundly, or the simplest that ties with it."}, "doubts": ["Some of these results are doubtful; see the notes after them."], "in_the_perfect_crystal": [{"defect": "Si on a site", "searched": {"PET-MAD": {"starts": 5, "forms": 1}, "r²SCAN": {"forms": 1}}, "forms": [{"form": "A", "Si": {"neighbours_A": {"Cu": [2.52, 2.52, 2.52, 2.52, 2.52, 2.52, 2.52, 2.52, 2.52, 2.52, 2.52, 2.52]}, "next_atom_beyond_those_A": 3.6, "Voronoi_volume_A3": 11.3, "from_the_nearest_Cu_site_A": 0.0, "Bader_charge_e": 0.1}, "over_the_lowest_form_eV": {"r²SCAN": 0.0}}], "lowest_form_over_the_lowest_state_of_Si_here_eV": {"r²SCAN": 0.0, "PBEsol": 0.0, "RPBE": 0.0}}, {"defect": "Si in place of Cu, with one Cu vacancy", "searched": {"PET-MAD": {"starts": 20, "forms": 6, "paths": 10}, "r²SCAN": {"forms": 3, "paths": 2}}, "forms": [{"form": "A", "Si": {"neighbours_A": {"Cu": [2.48, 2.48, 2.48, 2.48, 2.51, 2.52, 2.52, 2.52, 2.52, 2.52, 2.53]}, "next_atom_beyond_those_A": 3.58, "Voronoi_volume_A3": 11.9, "from_the_nearest_Cu_site_A": 0.01, "Bader_charge_e": 0.11}, "emptiest_Cu_site_before_it_was_emptied": {"neighbours_A": {"Cu": [2.53, 2.53, 2.53, 2.53, 2.53, 2.53, 2.53, 2.53, 2.53, 2.53, 2.53, 2.53]}, "next_atom_beyond_those_A": 3.58, "Voronoi_volume_A3": 11.4}, "nearest_atom_to_that_site_now_A": 2.47, "Si_to_that_A": 2.52, "over_the_lowest_form_eV": {"r²SCAN": 0.0}}, {"form": "B", "Si": {"neighbours_A": {"Cu": [2.5, 2.5, 2.5, 2.5, 2.51, 2.51, 2.52, 2.52, 2.53, 2.53, 2.53, 2.53]}, "next_atom_beyond_those_A": 3.6, "Voronoi_volume_A3": 11.3, "from_the_nearest_Cu_site_A": 0.03, "Bader_charge_e": 0.09}, "emptiest_Cu_site_before_it_was_emptied": {"neighbours_A": {"Cu": [2.53, 2.53, 2.53, 2.53, 2.53, 2.53, 2.53, 2.53, 2.53, 2.53, 2.53, 2.53]}, "next_atom_beyond_those_A": 3.58, "Voronoi_volume_A3": 11.4}, "nearest_atom_to_that_site_now_A": 2.49, "Si_to_that_A": 3.54, "over_the_lowest_form_eV": {"r²SCAN": 0.04}}], "lowest_form_over_the_lowest_state_of_Si_here_eV": {"r²SCAN": 1.04, "PBEsol": 1.14, "RPBE": 0.91}, "main_hops": [{"hop": 1, "between_forms": ["A", "A"], "atoms_that_move_A": [["Cu", 2.42]], "Cu_at_the_top": {"neighbours_A": {"Si": [2.29], "Cu": [2.33, 2.35, 2.36, 2.67, 2.67, 2.76, 2.76]}, "next_atom_beyond_those_A": 3.26, "Voronoi_volume_A3": 14.3, "Bader_charge_e": 0.02}, "top_over_its_two_ends_eV": {"r²SCAN": [0.69, 0.69]}, "top_over_the_lowest_form_eV": {"r²SCAN": 0.69}}, {"hop": 2, "between_forms": ["A", "A"], "atoms_that_move_A": [["Si", 2.52]], "Si_at_the_top": {"neighbours_A": {"Cu": [2.28, 2.29, 2.29, 2.29, 2.72, 2.72, 2.72, 2.73]}, "next_atom_beyond_those_A": 3.33, "Voronoi_volume_A3": 14.1, "Bader_charge_e": 0.31}, "top_over_its_two_ends_eV": {"r²SCAN": [0.77, 0.77]}, "top_over_the_lowest_form_eV": {"r²SCAN": 0.77}}], "lowest_route_in_any_direction": {"hops_in_a_repeat": 4, "repeat_A": 2.53, "highest_hop": 2, "migration_barrier_eV": {"r²SCAN": 0.77, "PBEsol": 0.73, "RPBE": 0.65}}}, {"defect": "Si as an interstitial, or on a site beside an interstitial Cu atom", "not_calculated": "The learned potential put this defect's forms, and any routes that it found, over 1 eV above another's."}], "at_the_boundary": [{"defect": "Si on a site", "searched": {"PET-MAD": {"starts": 28, "forms": 12}, "r²SCAN": {"forms": 2}}, "forms": [{"form": "A", "Si": {"height_A": 1.18, "neighbours_A": {"Cu": [2.27, 2.36, 2.39, 2.39, 2.4, 2.43, 2.53, 2.54, 2.65, 2.65]}, "next_atom_beyond_those_A": 3.38, "Voronoi_volume_A3": 11.5, "from_the_nearest_Cu_site_A": 0.04, "Bader_charge_e": 0.18}, "over_the_lowest_form_eV": {"r²SCAN": 0.0}}], "lowest_form_over_the_lowest_state_of_Si_here_eV": {"r²SCAN": 0.0, "PBEsol": 0.0, "RPBE": 0.0}}, {"defect": "Si in place of Cu, with one Cu vacancy", "searched": {"PET-MAD": {"starts": 256, "forms": 217, "paths": 321}, "r²SCAN": {"forms": 20, "paths": 15, "further_tops_looked_at": 12}}, "forms": [{"form": "A", "Si": {"height_A": 1.2, "neighbours_A": {"Cu": [2.23, 2.33, 2.36, 2.37, 2.41, 2.41, 2.41, 2.57, 2.57]}, "next_atom_beyond_those_A": 3.33, "Voronoi_volume_A3": 11.2, "from_the_nearest_Cu_site_A": 0.07, "Bader_charge_e": 0.18}, "emptiest_Cu_site_before_it_was_emptied": {"height_A": 0.0, "neighbours_A": {"Cu": [2.37, 2.37, 2.38, 2.38, 2.38, 2.38, 2.43, 2.43, 2.54, 2.54]}, "next_atom_beyond_those_A": 3.29, "Voronoi_volume_A3": 10.8}, "nearest_atom_to_that_site_now_A": 2.12, "Si_to_that_A": 2.5, "over_the_lowest_form_eV": {"r²SCAN": 0.0}}, {"form": "B", "Si": {"height_A": 0.0, "neighbours_A": {"Cu": [2.33, 2.34, 2.35, 2.35, 2.36, 2.36, 2.42, 2.42, 2.5, 2.51]}, "next_atom_beyond_those_A": 3.28, "Voronoi_volume_A3": 10.4, "from_the_nearest_Cu_site_A": 0.04, "Bader_charge_e": 0.21}, "emptiest_Cu_site_before_it_was_emptied": {"height_A": 0.0, "neighbours_A": {"Cu": [2.37, 2.37, 2.38, 2.38, 2.38, 2.38, 2.43, 2.43, 2.54, 2.54]}, "next_atom_beyond_those_A": 3.29, "Voronoi_volume_A3": 10.8}, "nearest_atom_to_that_site_now_A": 2.18, "Si_to_that_A": 3.55, "over_the_lowest_form_eV": {"r²SCAN": 0.06}}, {"form": "C", "Si": {"height_A": 2.27, "neighbours_A": {"Cu": [2.34, 2.41, 2.44, 2.47, 2.49, 2.49, 2.5, 2.54, 2.54, 2.55]}, "next_atom_beyond_those_A": 3.09, "Voronoi_volume_A3": 11.7, "from_the_nearest_Cu_site_A": 0.08, "Bader_charge_e": 0.13}, "emptiest_Cu_site_before_it_was_emptied": {"height_A": 0.0, "neighbours_A": {"Cu": [2.37, 2.37, 2.38, 2.38, 2.38, 2.38, 2.43, 2.43, 2.54, 2.54]}, "next_atom_beyond_those_A": 3.29, "Voronoi_volume_A3": 10.8}, "nearest_atom_to_that_site_now_A": 2.12, "Si_to_that_A": 4.21, "over_the_lowest_form_eV": {"r²SCAN": 0.37}}, {"form": "D", "Si": {"height_A": 1.44, "neighbours_A": {"Cu": [2.33, 2.39, 2.44, 2.47, 2.48, 2.53, 2.56, 2.59, 2.6, 2.63, 2.73]}, "next_atom_beyond_those_A": 3.44, "Voronoi_volume_A3": 12.0, "from_the_nearest_Cu_site_A": 0.12, "Bader_charge_e": 0.16}, "emptiest_Cu_site_before_it_was_emptied": {"height_A": 0.0, "neighbours_A": {"Cu": [2.37, 2.37, 2.38, 2.38, 2.38, 2.38, 2.43, 2.43, 2.54, 2.54]}, "next_atom_beyond_those_A": 3.29, "Voronoi_volume_A3": 10.8}, "nearest_atom_to_that_site_now_A": 2.09, "Si_to_that_A": 2.28, "over_the_lowest_form_eV": {"r²SCAN": 0.41}}, {"form": "E", "Si": {"height_A": 1.87, "neighbours_A": {"Cu": [2.32, 2.41, 2.42, 2.45, 2.49, 2.54, 2.54, 2.55, 2.6, 2.6, 2.75, 3.07]}, "next_atom_beyond_those_A": 3.51, "Voronoi_volume_A3": 11.6, "from_the_nearest_Cu_site_A": 0.05, "Bader_charge_e": 0.16}, "emptiest_Cu_site_before_it_was_emptied": {"height_A": 0.0, "neighbours_A": {"Cu": [2.37, 2.37, 2.38, 2.38, 2.38, 2.38, 2.43, 2.43, 2.54, 2.54]}, "next_atom_beyond_those_A": 3.29, "Voronoi_volume_A3": 10.8}, "nearest_atom_to_that_site_now_A": 2.11, "Si_to_that_A": 4.26, "over_the_lowest_form_eV": {"r²SCAN": 0.45}}, {"form": "F", "Si": {"height_A": 0.09, "neighbours_A": {"Cu": [2.3, 2.32, 2.37, 2.38, 2.4, 2.43, 2.46, 2.46, 2.63]}, "next_atom_beyond_those_A": 3.1, "Voronoi_volume_A3": 12.0, "from_the_nearest_Cu_site_A": 0.22, "Bader_charge_e": 0.21}, "emptiest_Cu_site_before_it_was_emptied": {"height_A": 1.53, "neighbours_A": {"Cu": [2.38, 2.38, 2.48, 2.48, 2.48, 2.52, 2.55, 2.55, 2.59, 2.59, 2.65]}, "next_atom_beyond_those_A": 3.06, "Voronoi_volume_A3": 11.8}, "nearest_atom_to_that_site_now_A": 2.02, "Si_to_that_A": 2.18, "over_the_lowest_form_eV": {"r²SCAN": 0.48}}, {"form": "G", "Si": {"height_A": 1.81, "neighbours_A": {"Cu": [2.43, 2.45, 2.47, 2.5, 2.51, 2.51, 2.53, 2.53, 2.56, 2.56, 2.58, 2.95]}, "next_atom_beyond_those_A": 3.53, "Voronoi_volume_A3": 11.6, "from_the_nearest_Cu_site_A": 0.13, "Bader_charge_e": 0.11}, "emptiest_Cu_site_before_it_was_emptied": {"height_A": 1.15, "neighbours_A": {"Cu": [2.31, 2.37, 2.43, 2.43, 2.43, 2.48, 2.55, 2.55, 2.65, 2.65]}, "next_atom_beyond_those_A": 3.39, "Voronoi_volume_A3": 11.9}, "nearest_atom_to_that_site_now_A": 1.53, "Si_to_that_A": 5.21, "host_atoms_well_off_their_sites": 2, "over_the_lowest_form_eV": {"r²SCAN": 0.89}}, {"form": "H", "Si": {"height_A": 1.87, "neighbours_A": {"Cu": [2.35, 2.4, 2.42, 2.48, 2.5, 2.56, 2.57, 2.64, 2.64, 2.7, 2.98]}, "next_atom_beyond_those_A": 3.42, "Voronoi_volume_A3": 13.0, "from_the_nearest_Cu_site_A": 0.08, "Bader_charge_e": 0.14}, "emptiest_Cu_site_before_it_was_emptied": {"height_A": 2.2, "neighbours_A": {"Cu": [2.37, 2.43, 2.43, 2.53, 2.53, 2.54, 2.55, 2.59, 2.59, 2.6, 2.89, 2.89]}, "next_atom_beyond_those_A": 3.52, "Voronoi_volume_A3": 11.9}, "nearest_atom_to_that_site_now_A": 2.06, "Si_to_that_A": 2.35, "over_the_lowest_form_eV": {"r²SCAN": 0.98}}], "lowest_form_over_the_lowest_state_of_Si_here_eV": {"r²SCAN": 0.31, "PBEsol": 0.34, "RPBE": 0.24}, "main_hops": [{"hop": 1, "between_forms": ["F", "one that isn't listed"], "atoms_that_move_A": [["Cu", 2.43]], "Cu_at_the_top": {"height_A": 1.07, "neighbours_A": {"Cu": [2.31, 2.32, 2.46, 2.55, 2.55, 2.71, 2.84], "Si": [2.31]}, "next_atom_beyond_those_A": 3.0, "Voronoi_volume_A3": 13.5, "Bader_charge_e": -0.04}, "top_over_the_lowest_form_eV": {"r²SCAN": 0.6}}, {"hop": 2, "between_forms": ["D", "D"], "atoms_that_move_A": [["Cu", 2.08], ["Cu", 2.08]], "Cu_at_the_top": {"height_A": 0.13, "neighbours_A": {"Si": [2.34], "Cu": [2.34, 2.41, 2.43, 2.45, 2.46, 2.52, 2.52, 2.52, 2.71]}, "next_atom_beyond_those_A": 3.06, "Voronoi_volume_A3": 11.6, "Bader_charge_e": -0.1}, "top_over_its_two_ends_eV": {"r²SCAN": [0.2, 0.2]}, "top_over_the_lowest_form_eV": {"r²SCAN": 0.62}}, {"hop": 3, "between_forms": ["D", "F"], "atoms_that_move_A": [["Si", 2.08]], "Si_at_the_top": {"height_A": 0.67, "neighbours_A": {"Cu": [2.3, 2.33, 2.36, 2.46, 2.46, 2.58, 2.59, 2.62]}, "next_atom_beyond_those_A": 3.12, "Voronoi_volume_A3": 13.5, "Bader_charge_e": 0.26}, "top_over_its_two_ends_eV": {"r²SCAN": [0.29, 0.22]}, "top_over_the_lowest_form_eV": {"r²SCAN": 0.7}}, {"hop": 4, "between_forms": ["C", "H"], "atoms_that_move_A": [["Si", 2.33], ["Cu", 2.18]], "Si_at_the_top": {"height_A": 1.84, "neighbours_A": {"Cu": [2.36, 2.4, 2.41, 2.47, 2.5, 2.56, 2.61, 2.64, 2.7, 2.74, 2.88]}, "next_atom_beyond_those_A": 3.38, "Voronoi_volume_A3": 12.8, "Bader_charge_e": 0.14}, "top_over_its_two_ends_eV": {"r²SCAN": [0.63, 0.01]}, "top_over_the_lowest_form_eV": {"r²SCAN": 1.0}}, {"hop": 5, "between_forms": ["one that isn't listed", "one that isn't listed"], "atoms_that_move_A": [["Cu", 2.17], ["Cu", 2.04]], "Cu_at_the_top": {"height_A": 1.92, "neighbours_A": {"Cu": [2.38, 2.4, 2.47, 2.54, 2.57, 2.57, 2.62, 2.68, 2.7]}, "next_atom_beyond_those_A": 3.0, "Voronoi_volume_A3": 13.5, "Bader_charge_e": 0.02}, "top_over_the_lowest_form_eV": {"r²SCAN": 1.01}}, {"hop": 6, "between_forms": ["G", "E"], "atoms_that_move_A": [["Cu", 2.21], ["Cu", 2.16], ["Cu", 1.57], ["Cu", 1.52]], "Cu_at_the_top": {"height_A": 1.86, "neighbours_A": {"Cu": [2.38, 2.42, 2.51, 2.57, 2.58, 2.6, 2.62, 2.71, 2.72]}, "next_atom_beyond_those_A": 3.04, "Voronoi_volume_A3": 13.9, "Bader_charge_e": 0.04}, "top_over_its_two_ends_eV": {"r²SCAN": [0.21, 0.65]}, "top_over_the_lowest_form_eV": {"r²SCAN": 1.11}}], "lowest_route_along_[001]": {"hops_in_a_repeat": 5, "repeat_A": {"[001]": 3.58, "[1-40]": 0.0}, "highest_hop": 3, "migration_barrier_eV": {"r²SCAN": 0.7, "PBEsol": 0.66, "RPBE": 0.65}}, "lowest_route_along_[1-40]": {"hops_in_a_repeat": 20, "repeat_A": {"[001]": 1.79, "[1-40]": 7.37}, "highest_hop": 6, "migration_barrier_eV": {"r²SCAN": 1.11, "PBEsol": 1.13, "RPBE": 1.0}}}, {"defect": "Si as an interstitial, or on a site beside an interstitial Cu atom", "searched": {"PET-MAD": {"starts": 165, "forms": 88, "paths": 775}, "r²SCAN": {"forms": 11, "paths": 8, "further_tops_looked_at": 5}}, "forms": [{"form": "A", "Si": {"height_A": 0.08, "neighbours_A": {"Cu": [2.28, 2.28, 2.32, 2.32, 2.32, 2.33, 2.33, 2.46, 2.47, 2.68, 2.9]}, "next_atom_beyond_those_A": 3.58, "Voronoi_volume_A3": 10.0, "from_the_nearest_Cu_site_A": 1.91, "Bader_charge_e": 0.28}, "over_the_lowest_form_eV": {"r²SCAN": 0.0}}, {"form": "B", "Si": {"height_A": 1.23, "neighbours_A": {"Cu": [2.3, 2.3, 2.33, 2.34, 2.39, 2.41, 2.43, 2.49, 2.54, 2.85]}, "next_atom_beyond_those_A": 3.29, "Voronoi_volume_A3": 11.1, "from_the_nearest_Cu_site_A": 0.24, "Bader_charge_e": 0.24}, "Cu_atom_farthest_off_a_site": {"height_A": 0.16, "neighbours_A": {"Si": [2.3], "Cu": [2.31, 2.34, 2.36, 2.37, 2.4, 2.4, 2.53, 2.55, 2.55, 2.9]}, "next_atom_beyond_those_A": 3.57, "Voronoi_volume_A3": 10.6, "from_the_nearest_Cu_site_A": 1.81}, "Si_to_that_A": 2.3, "host_atoms_well_off_their_sites": 1, "over_the_lowest_form_eV": {"r²SCAN": 0.0}}, {"form": "C", "Si": {"height_A": 0.01, "neighbours_A": {"Cu": [2.33, 2.35, 2.35, 2.35, 2.37, 2.37, 2.45, 2.46, 2.51, 2.51]}, "next_atom_beyond_those_A": 3.23, "Voronoi_volume_A3": 10.6, "from_the_nearest_Cu_site_A": 0.05, "Bader_charge_e": 0.2}, "Cu_atom_farthest_off_a_site": {"height_A": 0.11, "neighbours_A": {"Cu": [2.29, 2.32, 2.34, 2.35, 2.36, 2.37, 2.38, 2.5, 2.51, 2.61, 2.88]}, "next_atom_beyond_those_A": 3.62, "Voronoi_volume_A3": 10.4, "from_the_nearest_Cu_site_A": 1.85}, "Si_to_that_A": 5.45, "host_atoms_well_off_their_sites": 1, "over_the_lowest_form_eV": {"r²SCAN": 0.03}}, {"form": "D", "Si": {"height_A": 1.56, "neighbours_A": {"Cu": [2.39, 2.39, 2.4, 2.43, 2.43, 2.44, 2.45, 2.49, 2.49, 2.49]}, "next_atom_beyond_those_A": 2.8, "Voronoi_volume_A3": 11.0, "from_the_nearest_Cu_site_A": 0.22, "Bader_charge_e": 0.19}, "Cu_atom_farthest_off_a_site": {"height_A": 0.43, "neighbours_A": {"Cu": [2.33, 2.34, 2.36, 2.37, 2.44, 2.46, 2.49, 2.49, 2.57, 2.67]}, "next_atom_beyond_those_A": 3.31, "Voronoi_volume_A3": 11.4, "from_the_nearest_Cu_site_A": 1.81}, "Si_to_that_A": 4.23, "host_atoms_well_off_their_sites": 3, "over_the_lowest_form_eV": {"r²SCAN": 0.31}}, {"form": "E", "Si": {"height_A": 2.78, "neighbours_A": {"Cu": [2.24, 2.31, 2.32, 2.33, 2.35, 2.35, 2.38, 2.51, 2.52, 2.56]}, "next_atom_beyond_those_A": 3.17, "Voronoi_volume_A3": 10.2, "from_the_nearest_Cu_site_A": 0.64, "Bader_charge_e": 0.26}, "Cu_atom_farthest_off_a_site": {"height_A": 0.52, "neighbours_A": {"Cu": [2.34, 2.41, 2.43, 2.44, 2.45, 2.48, 2.51, 2.51, 2.55, 2.56]}, "next_atom_beyond_those_A": 3.07, "Voronoi_volume_A3": 11.6, "from_the_nearest_Cu_site_A": 1.7}, "Si_to_that_A": 4.05, "host_atoms_well_off_their_sites": 9, "over_the_lowest_form_eV": {"r²SCAN": 0.6}}], "lowest_form_over_the_lowest_state_of_Si_here_eV": {"r²SCAN": 0.29, "PBEsol": 0.29, "RPBE": 0.21}, "main_hops": [{"hop": 1, "between_forms": ["B", "B"], "atoms_that_move_A": [["Cu", 2.07], ["Cu", 2.07]], "Cu_at_the_top": {"height_A": 0.52, "neighbours_A": {"Si": [2.3], "Cu": [2.32, 2.37, 2.39, 2.44, 2.45, 2.53, 2.65, 2.7, 2.77]}, "next_atom_beyond_those_A": 3.07, "Voronoi_volume_A3": 11.8, "Bader_charge_e": -0.08}, "top_over_its_two_ends_eV": {"r²SCAN": [0.23, 0.23]}, "top_over_the_lowest_form_eV": {"r²SCAN": 0.24}}, {"hop": 2, "between_forms": ["A", "B"], "atoms_that_move_A": [["Si", 1.98], ["Cu", 1.93]], "Si_at_the_top": {"height_A": 0.5, "neighbours_A": {"Cu": [2.29, 2.3, 2.3, 2.35, 2.38, 2.4, 2.52, 2.61, 2.66, 2.86, 2.95]}, "next_atom_beyond_those_A": 3.31, "Voronoi_volume_A3": 11.3, "Bader_charge_e": 0.26}, "top_over_its_two_ends_eV": {"r²SCAN": [0.26, 0.26]}, "top_over_the_lowest_form_eV": {"r²SCAN": 0.26}}, {"hop": 3, "between_forms": ["D", "E"], "atoms_that_move_A": [["Si", 3.22], ["Cu", 2.03], ["Cu", 1.95], ["Cu", 1.49], ["Cu", 1.31], ["Cu", 1.29]], "Si_at_the_top": {"height_A": 2.78, "neighbours_A": {"Cu": [2.23, 2.28, 2.34, 2.34, 2.34, 2.37, 2.38, 2.43, 2.51]}, "next_atom_beyond_those_A": 2.85, "Voronoi_volume_A3": 10.3, "Bader_charge_e": 0.28}, "top_over_its_two_ends_eV": {"r²SCAN": [0.95, 0.67]}, "top_over_the_lowest_form_eV": {"r²SCAN": 1.26}}, {"hop": 4, "between_forms": ["one that isn't listed", "one that isn't listed"], "atoms_that_move_A": [["Cu", 2.42]], "Cu_at_the_top": {"height_A": 1.39, "neighbours_A": {"Si": [2.32], "Cu": [2.33, 2.33, 2.35, 2.35, 2.39, 2.56, 2.8, 2.83, 2.84, 2.85]}, "next_atom_beyond_those_A": 3.06, "Voronoi_volume_A3": 11.8, "Bader_charge_e": -0.05}, "top_over_the_lowest_form_eV": {"r²SCAN": 1.27}}], "lowest_route_along_[001]": {"hops_in_a_repeat": 3, "repeat_A": {"[001]": 3.58, "[1-40]": 0.0}, "highest_hop": 2, "migration_barrier_eV": {"r²SCAN": 0.26, "PBEsol": 0.23, "RPBE": 0.25}}, "lowest_route_along_[1-40]": {"highest_hop": 4, "migration_barrier_eV": {"r²SCAN": 1.27, "PBEsol": 1.33, "RPBE": 1.12}}}], "result": {"in the perfect crystal": {"carried_in_r²SCAN_by": "Si in place of Cu, with one Cu vacancy", "activation_energy_eV": {"r²SCAN": 1.82, "PBEsol": 1.87, "RPBE": 1.56}}, "along [001]": {"carried_in_r²SCAN_by": "Si as an interstitial, or on a site beside an interstitial Cu atom", "activation_energy_eV": {"r²SCAN": 0.55, "PBEsol": 0.52, "RPBE": 0.46}}, "along [1-40]": {"carried_in_r²SCAN_by": "Si in place of Cu, with one Cu vacancy", "activation_energy_eV": {"r²SCAN": 1.42, "PBEsol": 1.47, "RPBE": 1.23}}, "segregation_energy_eV_negative_if_bound": {"r²SCAN": -0.33, "PBEsol": -0.33, "RPBE": -0.31}, "easiest_top_over_the_lowest_state_in_the_perfect_crystal_eV": {"r²SCAN": 0.22, "PBEsol": 0.2, "RPBE": 0.16}, "easiest_direction_less_the_perfect_crystal_eV": {"r²SCAN": -1.27, "PBEsol": -1.34, "RPBE": -1.1}, "agreement": "The methods agree on the sign. In r²SCAN, PBEsol and RPBE the activation energy is lower along the boundary. They span 0.24 eV, or 18% of the largest.", "with_the_segregation_energy_counted": {"about": "That difference plus the segregation energy is the change in the activation energy of the flux of Si, while it's dilute and in equilibrium with the perfect crystal. A strongly bound one soon fills its sites, and then gains less.", "easiest_direction_less_the_perfect_crystal_eV": {"r²SCAN": -1.6, "PBEsol": -1.67, "RPBE": -1.4}, "agreement": "The methods agree on the sign. In r²SCAN, PBEsol and RPBE that flux has a lower activation energy along the boundary. They span 0.27 eV, or 16% of the largest."}, "log10_rates": {"about": "The common logarithm of (kT/h) exp(−E/kT), per second, with that activation energy as E. The prefactor is assumed, and entropies and correlation are left out, so it may be off by a few powers of ten.", "at_100_C": {"easiest direction": {"r²SCAN": 5.5, "PBEsol": 5.9, "RPBE": 6.7, "spread": 1.2}, "perfect crystal": {"r²SCAN": -11.7, "PBEsol": -12.4, "RPBE": -8.2, "spread": 4.2}}, "at_400_C": {"easiest direction": {"r²SCAN": 9.0, "PBEsol": 9.3, "RPBE": 9.7, "spread": 0.7}, "perfect crystal": {"r²SCAN": -0.5, "PBEsol": -0.9, "RPBE": 1.5, "spread": 2.4}}}}, "structures": {"of": "Si as an interstitial, or on a site beside an interstitial Cu atom, at the boundary, relaxed in r²SCAN", "cell_A": [[5.3635, -7.3714, 0.0], [5.3635, 7.3714, 0.0], [0.0, 0.0, 23.923]], "boundary_at_z_A": 11.96, "symbols": "Cu Cu Cu Cu Cu Cu Cu Cu Cu Cu Cu Cu Cu Cu Cu Cu Cu Cu Cu Cu Cu Cu Cu Cu Cu Cu Cu Cu Cu Cu Cu Cu Cu Cu Cu Cu Cu Cu Cu Cu Cu Cu Cu Cu Cu Cu Cu Cu Cu Cu Cu Cu Cu Cu Cu Cu Cu Cu Cu Cu Cu Cu Cu Cu Cu Cu Cu Cu Cu Cu Cu Cu Cu Cu Cu Cu Cu Cu Cu Cu Cu Cu Cu Cu Cu Cu Cu Cu Cu Cu Cu Cu Cu Cu Cu Cu Cu Cu Cu Cu Cu Cu Cu Cu Cu Cu Cu Cu Cu Cu Cu Cu Cu Cu Cu Cu Cu Cu Cu Cu Cu Cu Cu Cu Cu Cu Cu Cu Cu Cu Cu Cu Cu Cu Cu Cu Cu Cu Cu Cu Cu Cu Cu Cu Cu Cu Cu Cu Cu Cu Cu Cu Cu Cu Cu Cu Cu Cu Cu Cu Cu Cu Si", "lowest_form_A": [[1.79, 3.15, 0.0], [0.0, 5.0, 0.0], [1.79, 6.81, 0.0], [0.0, 1.58, 1.15], [0.0, 7.17, 1.53], [1.79, 5.32, 1.85], [1.79, 5.32, 22.07], [0.0, 7.17, 22.39], [0.0, 1.58, 22.77], [5.36, 3.15, 0.0], [3.58, 5.0, 0.0], [5.36, 6.81, 0.0], [3.58, 1.58, 1.15], [3.58, 7.17, 1.53], [5.36, 5.32, 1.85], [5.36, 5.32, 22.07], [3.58, 7.17, 22.39], [3.58, 1.58, 22.77], [8.94, 3.15, 0.0], [7.15, 5.0, 0.0], [8.94, 6.81, 0.0], [7.15, 1.58, 1.15], [7.15, 7.17, 1.53], [8.94, 5.32, 1.85], [8.94, 5.32, 22.07], [7.15, 7.17, 22.39], [7.15, 1.58, 22.77], [0.0, 3.71, 2.18], [1.79, 2.01, 2.72], [0.0, 0.19, 3.19], [0.0, 5.82, 3.61], [1.78, 4.12, 4.01], [0.0, 2.41, 4.42], [1.79, 0.65, 4.87], [1.78, 6.27, 5.34], [0.0, 4.55, 5.77], [1.78, 2.83, 6.16], [0.0, 1.1, 6.58], [0.0, 6.72, 7.08], [1.78, 4.97, 7.53], [0.01, 3.27, 7.94], [1.78, 1.54, 8.32], [1.84, 7.17, 8.72], [0.01, 5.38, 9.31], [1.81, 3.64, 9.72], [0.01, 2.05, 10.11], [1.77, 0.22, 10.41], [2.02, 5.73, 10.78], [0.01, 3.86, 12.08], [1.88, 2.29, 11.97], [0.01, 0.58, 11.97], [1.92, 5.73, 13.16], [1.8, 0.19, 13.5], [0.01, 2.0, 13.85], [1.81, 3.6, 14.2], [0.01, 5.34, 14.68], [1.82, 7.15, 15.21], [1.79, 1.52, 15.61], [0.01, 3.23, 16.0], [1.79, 4.95, 16.41], [0.0, 6.7, 16.86], [0.0, 1.08, 17.34], [1.79, 2.81, 17.76], [0.0, 4.54, 18.16], [1.79, 6.26, 18.58], [1.79, 0.64, 19.05], [0.0, 2.4, 19.5], [1.78, 4.11, 19.91], [0.0, 5.81, 20.32], [0.0, 0.18, 20.73], [1.79, 2.0, 21.2], [0.0, 3.71, 21.74], [3.58, 3.71, 2.19], [5.36, 2.01, 2.73], [3.58, 0.19, 3.2], [3.57, 5.82, 3.6], [5.36, 4.13, 4.01], [3.57, 2.4, 4.42], [5.37, 0.65, 4.89], [5.37, 6.27, 5.32], [3.56, 4.54, 5.75], [5.37, 2.83, 6.12], [3.57, 1.09, 6.58], [3.59, 6.72, 7.02], [5.37, 4.94, 7.45], [3.57, 3.24, 7.9], [5.37, 1.59, 8.24], [5.37, 7.18, 8.72], [3.65, 5.36, 9.13], [5.37, 3.64, 9.75], [3.57, 2.04, 10.08], [5.37, 0.35, 10.24], [5.36, 5.79, 10.81], [3.67, 4.16, 12.06], [5.37, 2.34, 11.96], [3.64, 0.51, 11.95], [5.37, 5.79, 13.13], [5.37, 0.27, 13.64], [3.58, 2.01, 13.84], [5.37, 3.63, 14.17], [3.62, 5.34, 14.76], [5.37, 7.16, 15.2], [5.37, 1.56, 15.66], [3.58, 3.22, 16.02], [5.37, 4.93, 16.45], [3.59, 6.7, 16.9], [3.57, 1.08, 17.35], [5.37, 2.82, 17.78], [3.57, 4.53, 18.17], [5.37, 6.26, 18.6], [5.36, 0.64, 19.04], [3.57, 2.4, 19.51], [5.36, 4.12, 19.92], [3.57, 5.81, 20.32], [3.58, 0.18, 20.73], [5.36, 2.0, 21.19], [3.58, 3.71, 21.74], [7.15, 3.71, 2.19], [8.94, 2.01, 2.72], [7.15, 0.19, 3.2], [7.16, 5.82, 3.6], [8.95, 4.12, 4.01], [7.16, 2.4, 4.42], [8.94, 0.65, 4.87], [8.95, 6.27, 5.35], [7.18, 4.54, 5.75], [8.96, 2.83, 6.16], [7.17, 1.1, 6.58], [7.15, 6.72, 7.02], [8.96, 4.97, 7.53], [7.17, 3.24, 7.9], [8.96, 1.55, 8.32], [8.9, 7.17, 8.72], [7.09, 5.36, 9.15], [8.93, 3.63, 9.73], [7.17, 2.04, 10.08], [8.97, 0.22, 10.41], [8.74, 5.74, 10.78], [7.08, 4.16, 12.02], [8.86, 2.3, 11.97], [7.11, 0.51, 11.95], [8.83, 5.72, 13.15], [8.94, 0.19, 13.5], [7.16, 2.0, 13.84], [8.93, 3.6, 14.2], [7.12, 5.34, 14.76], [8.92, 7.15, 15.21], [8.95, 1.52, 15.61], [7.16, 3.22, 16.02], [8.95, 4.95, 16.41], [7.15, 6.7, 16.9], [7.16, 1.08, 17.35], [8.95, 2.81, 17.76], [7.17, 4.53, 18.17], [8.95, 6.26, 18.58], [8.94, 0.64, 19.05], [7.16, 2.4, 19.51], [8.94, 4.11, 19.91], [7.16, 5.81, 20.32], [7.15, 0.18, 20.72], [8.94, 2.0, 21.2], [7.15, 3.71, 21.74], [0.01, 6.13, 11.88]], "top_of_the_easiest_route_A": [[1.79, 3.15, 0.0], [0.0, 5.0, 0.0], [1.79, 6.81, 0.0], [0.0, 1.58, 1.15], [0.0, 7.17, 1.53], [1.79, 5.32, 1.85], [1.79, 5.32, 22.07], [0.0, 7.17, 22.39], [0.0, 1.58, 22.77], [5.36, 3.15, 0.0], [3.58, 5.0, 0.0], [5.36, 6.81, 0.0], [3.58, 1.58, 1.15], [3.58, 7.17, 1.53], [5.36, 5.32, 1.85], [5.36, 5.32, 22.07], [3.58, 7.17, 22.39], [3.58, 1.58, 22.77], [8.94, 3.15, 0.0], [7.15, 5.0, 0.0], [8.94, 6.81, 0.0], [7.15, 1.58, 1.15], [7.15, 7.17, 1.53], [8.94, 5.32, 1.85], [8.94, 5.32, 22.07], [7.15, 7.17, 22.39], [7.15, 1.58, 22.77], [0.0, 3.72, 2.18], [1.79, 2.03, 2.72], [0.0, 0.21, 3.19], [0.0, 5.84, 3.61], [1.78, 4.15, 4.01], [-0.0, 2.44, 4.41], [1.79, 0.7, 4.86], [1.79, 6.32, 5.34], [0.01, 4.6, 5.78], [1.78, 2.88, 6.16], [-0.01, 1.17, 6.58], [0.01, 6.8, 7.05], [1.8, 5.02, 7.51], [-0.01, 3.34, 7.96], [1.77, 1.64, 8.28], [1.87, 7.27, 8.7], [0.03, 5.51, 9.17], [1.78, 3.69, 9.75], [-0.07, 2.16, 10.17], [1.71, 0.43, 10.31], [1.91, 5.84, 10.75], [0.04, 3.86, 12.39], [1.89, 2.3, 12.0], [0.05, 0.55, 11.99], [1.73, 5.68, 13.08], [1.85, 0.07, 13.49], [0.04, 1.88, 13.92], [1.83, 3.55, 14.23], [0.04, 5.25, 14.81], [1.79, 7.06, 15.19], [1.81, 1.43, 15.62], [0.02, 3.14, 16.05], [1.82, 4.88, 16.45], [0.01, 6.64, 16.91], [0.01, 1.01, 17.34], [1.8, 2.75, 17.78], [0.01, 4.48, 18.17], [1.8, 6.22, 18.6], [1.78, 0.6, 19.05], [0.0, 2.36, 19.5], [1.79, 4.08, 19.92], [0.0, 5.79, 20.32], [-0.0, 0.17, 20.73], [1.79, 1.99, 21.2], [-0.0, 3.7, 21.74], [3.58, 3.72, 2.18], [5.36, 2.03, 2.72], [3.58, 0.21, 3.2], [3.58, 5.84, 3.6], [5.37, 4.15, 4.01], [3.58, 2.44, 4.42], [5.37, 0.69, 4.88], [5.37, 6.32, 5.33], [3.57, 4.58, 5.75], [5.38, 2.88, 6.14], [3.58, 1.15, 6.59], [3.59, 6.78, 7.02], [5.35, 5.0, 7.46], [3.58, 3.3, 7.9], [5.4, 1.66, 8.26], [5.33, 7.26, 8.7], [3.63, 5.4, 9.18], [5.41, 3.69, 9.76], [3.58, 2.12, 10.09], [5.46, 0.46, 10.27], [5.4, 5.84, 10.76], [3.6, 4.24, 11.94], [5.29, 2.33, 11.99], [3.61, 0.46, 11.86], [5.41, 5.7, 13.09], [5.33, 0.1, 13.53], [3.58, 1.89, 13.85], [5.32, 3.56, 14.23], [3.57, 5.27, 14.68], [5.37, 7.06, 15.17], [5.35, 1.44, 15.63], [3.58, 3.15, 16.03], [5.34, 4.88, 16.44], [3.58, 6.63, 16.88], [3.58, 1.02, 17.37], [5.36, 2.75, 17.78], [3.58, 4.48, 18.19], [5.36, 6.22, 18.6], [5.37, 0.6, 19.06], [3.58, 2.36, 19.52], [5.37, 4.08, 19.92], [3.58, 5.79, 20.33], [3.58, 0.16, 20.73], [5.37, 1.99, 21.2], [3.58, 3.7, 21.74], [7.15, 3.72, 2.18], [8.94, 2.03, 2.72], [7.15, 0.21, 3.2], [7.16, 5.84, 3.61], [8.95, 4.15, 4.02], [7.16, 2.44, 4.41], [8.94, 0.69, 4.86], [8.95, 6.32, 5.34], [7.17, 4.59, 5.77], [8.95, 2.88, 6.17], [7.19, 1.17, 6.58], [7.15, 6.81, 7.01], [8.96, 5.04, 7.51], [7.2, 3.32, 7.94], [8.96, 1.66, 8.37], [8.92, 7.24, 8.79], [7.1, 5.48, 9.05], [8.97, 3.95, 9.92], [7.27, 2.18, 10.16], [8.97, 0.25, 10.44], [7.87, 5.76, 11.23], [7.1, 3.89, 12.44], [8.93, 2.25, 12.06], [7.11, 0.55, 11.97], [8.98, 5.63, 13.26], [8.93, 0.07, 13.47], [7.12, 1.88, 13.92], [8.94, 3.49, 14.3], [7.13, 5.25, 14.76], [8.94, 7.07, 15.24], [8.94, 1.41, 15.62], [7.14, 3.15, 16.05], [8.94, 4.88, 16.45], [7.14, 6.63, 16.9], [7.16, 1.01, 17.34], [8.94, 2.75, 17.77], [7.15, 4.48, 18.18], [8.94, 6.22, 18.6], [8.94, 0.6, 19.05], [7.15, 2.36, 19.5], [8.94, 4.08, 19.92], [7.15, 5.79, 20.32], [7.16, 0.16, 20.73], [8.94, 1.99, 21.2], [7.15, 3.7, 21.74], [-0.36, 5.92, 11.46]]}, "notes_on_the_results": {"doubts": ["For Si in place of Cu, with one Cu vacancy, at the boundary: its highest hop along [1-40] moves 4 atoms at once, by 7.5 Å in all, in a cell only 9.1 Å wide, so its barrier may depend on that width."]}, "run_times": ["search for forms and paths on the learned potential PET-MAD, 19 runs (107 to 163 atoms): 2 to 3,763 s each on 8 vCPUs (AMD EPYC, Intel Xeon).", "search for forms and paths on the learned potential PET-MAD, 2 runs (161 to 163 atoms): 2,445 to 9,554 s each on 16 vCPUs (AMD EPYC, Intel Xeon).", "force constants on the learned potential PET-MAD, from which DFT's optimiser starts, 24 runs (161 to 163 atoms): 52 to 294 s each on 8 vCPUs (AMD EPYC, Intel Xeon).", "r²SCAN relaxations of forms, paths and saddles in the DFT code, 30 runs (161 to 163 atoms): 10 to 93 s each on one H100.", "r²SCAN single point, with a search for lower electronic states, in the DFT code, 24 runs (161 to 163 atoms): 54 to 77 s each on one H100.", "PBEsol stresses of the perfect crystal, for its lattice, in the DFT code (1 atoms): 4 s on 16 vCPUs (AMD EPYC).", "PBEsol single point, with a search for lower electronic states, in the DFT code, 10 runs (161 to 163 atoms): 26 to 32 s each on one H100.", "RPBE stresses of the perfect crystal, for its lattice, in the DFT code (1 atoms): 5 s on 16 vCPUs (AMD EPYC).", "RPBE single point, with a search for lower electronic states, in the DFT code, 10 runs (161 to 163 atoms): 27 to 40 s each on one H100.", "r²SCAN single point, with a search for lower electronic states, in the DFT code, 6 runs (107 to 162 atoms): 30 to 60 s each on one H200.", "PBEsol single point, with a search for lower electronic states, in the DFT code (162 atoms): 26 s on one H200.", "RPBE single point, with a search for lower electronic states, in the DFT code (162 atoms): 27 s on one H200.", "r²SCAN relaxations of forms, paths and saddles in the DFT code, 5 runs (107 to 108 atoms): 242 to 568 s each on 8 vCPUs (AMD EPYC, Intel Xeon).", "PBEsol single point, with a search for lower electronic states, in the DFT code, 5 runs (107 to 108 atoms): 311 to 605 s each on 8 vCPUs (AMD EPYC, Intel Xeon).", "RPBE single point, with a search for lower electronic states, in the DFT code, 5 runs (107 to 108 atoms): 339 to 707 s each on 8 vCPUs (AMD EPYC, Intel Xeon).", "r²SCAN single point, with a search for lower electronic states, in the DFT code (108 atoms): 371 s on 16 vCPUs (AMD EPYC)."]}